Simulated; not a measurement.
{"formula": "GdCuGe", "space_group": "P6_3/mmc", "property": "Bader charges", "method": {"name": "r²SCAN, with Bader's analysis of the density", "program": "our DFT code", "known_error": "In our tests on over 100 crystals, our DFT code's and VASP's mean charges of an element differed by 0.01 e in the median, and by about 0.3 e at most, in perchlorates, where our DFT code's match a calculation with all the electrons."}, "notes": ["A Bader charge is not an oxidation state: in a salt it's usually smaller, and in an alloy it also counts how the atoms share the space.", "Our own script averages the atoms' charges, and gives any maximum of the density on a bond between two like atoms of a non-metal or metalloid to those atoms.", "Electrons between the atoms, as in an electride, count as an atom's unless the density has a maximum there.", "The remaining notes are on the crystal's structure and ground state.", "r²SCAN can choose the wrong magnetic order in a metal."], "caution": "The crystal's structure or ground state is in some doubt; see the notes after the results.", "values": {"mean_charges_e": {"Gd": 1.6, "Cu": -0.44, "Ge": -1.16}, "mean_basin_volumes_Å3": {"Gd": 17.8, "Cu": 16.8, "Ge": 24.2}}, "structure": {"cell": {"a": 4.205, "c": 7.67}, "sites": [["Gd", "2a", 0, 0, 0], ["Cu", "2c", "1/3", "2/3", 0.25], ["Ge", "2d", "1/3", "2/3", 0.75]], "relaxed_in": "r²SCAN", "starting_structure": "a calculated one from the Open Quantum Materials Database"}, "ground_state": {"method": "r²SCAN", "program": "our DFT code", "energy_above_hull_meV_per_atom": 0, "magnetic_order": "antiferromagnetic", "kind_of_order_is_decided_in_this_method": false}, "notes_on_the_results": {"notes": ["The remaining notes are on the crystal's structure and ground state.", "The magnetic order is undecided, since the lowest states are too close to rank with confidence."]}, "run_times": {"this_property": ["Our DFT code, r²SCAN single point with Bader charges (12 atoms, 576 k-points, spin-polarised): 50 s on 16 vCPUs (AMD EPYC)."]}}